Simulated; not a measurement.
{"formula": "Co2CuGa3", "space_group": "P4/mmm", "property": "magnetic ground state among collinear orders", "method": {"name": "r²SCAN", "program": "dft", "known_error": "On metals of V to Ni other than oxides and halides in our tests, it told rightly whether a magnet has a net moment or is an antiferromagnet in 82 of 96, made strong magnets' net moments 14% too large on average, and gave moments to 13 of 22 that have no magnetic order. Its competing phases and elements may have used any of our builds. Put on one zero, their energies agreed within 0.13 meV per atom in nine of ten, but about one magnetic run in fifty ended in another state."}, "notes": ["The moments are spins alone, and a site's is that within a sphere whose radius is about 0.4 of its atom's shortest bond.", "r²SCAN puts the magnetic metals Cr, Fe and Co too low in energy beside many of their compounds, so one that has been made can seem unstable, most of all where that element is among its competing phases.", "Plain r²SCAN's moments in the antiferromagnetic metals that we tested were about right where the measured ones are large, but 1 to 2 μB too high where those are about 2 μB or less. Plain r²SCAN also gives moments, small or large, to many metals that have no magnetic order."], "caution": "Some of these results are doubtful; see the notes after them.", "structure": {"cell": {"a": 2.871, "c": 8.846}, "sites": [["Co", "2g", 0, 0, 0.3379], ["Cu", "1a", 0, 0, 0], ["Ga", "1d", 0.5, 0.5, 0.5], ["Ga", "2h", 0.5, 0.5, 0.1801]], "relaxed_in": "r²SCAN", "starting_structure": "a calculated one from the Alexandria database"}, "values": {"magnetic_order": "antiferromagnetic", "kind_of_order_is_decided_in_this_method": true, "net_moment_μB_per_formula_unit": 0.0, "site_moments_μB": {"Co": [0.79, -0.79]}, "list_of_orders": [{"order": "spins opposed in all of the Co–Co pairs at 2.85 Å, none at 2.93 Å and none at 5.69 Å", "energy_meV_per_magnetic_atom": -2.3}, {"order": "parallel spins", "energy_meV_per_magnetic_atom": 0}, {"order": "spins opposed in none of the Co–Co pairs at 2.85 Å, none at 2.93 Å and all at 5.69 Å", "energy_meV_per_magnetic_atom": 4.3}, {"order": "the ground state's order (spins opposed in all of the Co–Co pairs at 2.85 Å, none at 2.93 Å and all at 5.69 Å)", "energy_meV_per_magnetic_atom": 12.6}]}, "ground_state": {"method": "r²SCAN", "program": "dft", "energy_above_hull_meV_per_atom": 58}, "notes_on_the_results": {"notes": ["By their coarse meshes of k-points, the list's energies can be several meV off.", "Spins are opposed in 1/5 of the Co–Co pairs at 2.87 Å and in half at 4.06 Å. The spins form alternating (001) layers, 2.9 to 6.0 Å apart.", "This is the lowest state found from 14 collinear starts. The list's distances and energies, per Co, are from rougher runs with fewer k-points, on the structure relaxed from parallel spins. With the two compared states relaxed and with the full k-points, this state lies 7.3 meV per Co below parallel spins. The order that is lowest in the list ends 6.9 meV per Co above this one. The list leaves out further states, from +25 up.", "This order ends lower than in the list, after a relaxation that strains the crystal by up to 3.4% and shifts atoms by up to 0.04 Å."]}}